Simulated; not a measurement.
{"formula": "Sc14ZrTi", "space_group": "Amm2", "property": "electric field gradients and quadrupole couplings", "method": {"name": "r²SCAN", "program": "dft", "known_error": "In our tests on 74 crystals, none a known magnet or with a U, 83 quadrupole couplings lay typically 10% from the measured ones, but small ones can be far off, and in four salts with nearly degenerate d orbitals Fe's Mössbauer splittings were mostly 1.6 to 3 times too large."}, "notes": ["The gradients are for atoms at rest. Vzz is the tensor's principal value of largest size. A coupling is the size of eQVzz/h, for the isotope's tabulated quadrupole moment Q (Stone, IAEA, INDC(NDS)-0833, 2021). A site's number counts its element's sites in the structure's order.", "The gradients are those of the magnetic state, whose order, uneven filling of the orbitals or slight distortion can give a site a gradient or an asymmetry that the structure's symmetry forbids. Where it makes a site's atoms differ, the largest is given. An NQR line leaves out the hyperfine field of that order, which would split it.", "The remaining notes are on the crystal's structure and ground state.", "r²SCAN can give a metal moments that are too large, or that the real one lacks, and can choose the wrong order."], "caution": "Some of these results are doubtful; see the notes after them.", "values": {"sites": {"Sc1": {"Vzz_1e21_V_per_m2": -0.23, "asymmetry": 0.75, "Vzz_axis": "along a", "isotope": "45Sc", "quadrupole_coupling_size_MHz": 1.23, "highest_NQR_line_MHz": 0.247}, "Sc2": {"Vzz_1e21_V_per_m2": -0.32, "asymmetry": 0.09, "Vzz_axis": "along a", "isotope": "45Sc", "quadrupole_coupling_size_MHz": 1.7, "highest_NQR_line_MHz": 0.363}, "Sc3": {"Vzz_1e21_V_per_m2": -0.67, "asymmetry": 0.31, "Vzz_axis": "at 33° to its shortest bond (to Zr)", "isotope": "45Sc", "quadrupole_coupling_size_MHz": 3.57, "highest_NQR_line_MHz": 0.757}, "Sc4": {"Vzz_1e21_V_per_m2": -0.71, "asymmetry": 0.15, "Vzz_axis": "at 26° to its shortest bond (to Ti)", "isotope": "45Sc", "quadrupole_coupling_size_MHz": 3.8, "highest_NQR_line_MHz": 0.812}, "Sc5": {"Vzz_1e21_V_per_m2": -0.34, "asymmetry": 0.64, "Vzz_axis": "along a", "isotope": "45Sc", "quadrupole_coupling_size_MHz": 1.78, "highest_NQR_line_MHz": 0.365}, "Sc6": {"Vzz_1e21_V_per_m2": 2.76, "asymmetry": 0.62, "Vzz_axis": "along a", "isotope": "45Sc", "quadrupole_coupling_size_MHz": 14.7, "highest_NQR_line_MHz": 3.01}, "Sc7": {"Vzz_1e21_V_per_m2": 0.6, "asymmetry": 0.43, "Vzz_axis": "at 79° to its shortest bond (to Ti)", "isotope": "45Sc", "quadrupole_coupling_size_MHz": 3.18, "highest_NQR_line_MHz": 0.669}, "Zr": {"Vzz_1e21_V_per_m2": 4.93, "asymmetry": 0.59, "isotope": "91Zr", "quadrupole_coupling_size_MHz": 21.0, "highest_NQR_line_MHz": 5.94}, "Ti": {"Vzz_1e21_V_per_m2": 1.69, "asymmetry": 0.88, "isotope": "49Ti", "quadrupole_coupling_size_MHz": 10.1, "highest_NQR_line_MHz": 1.99}}}, "structure": {"cell": {"a": 10.481, "b": 6.529, "c": 11.369}, "sites": [["Sc", "2a", 0, 0, 0], ["Sc", "2a", 0, 0, 0.5003], ["Sc", "4c", 0.2536, 0, 0.1652], ["Sc", "4c", 0.258, 0, 0.6634], ["Sc", "4d", 0, 0.2493, 0.7501], ["Sc", "4e", 0.5, 0.247, 0.2511], ["Sc", "8f", 0.2587, 0.248, 0.4184], ["Zr", "2b", 0.5, 0, 0.0016], ["Ti", "2b", 0.5, 0, 0.4987]], "relaxed_in": "r²SCAN", "starting_structure": "a calculated one from the Alexandria database"}, "ground_state": {"method": "r²SCAN", "program": "dft", "energy_above_hull_meV_per_atom": 25, "magnetic_order": "ferrimagnetic"}, "notes_on_the_results": {"notes": ["At Zr and Ti, a coarser mesh of k-points may change the gradient by up to a quarter, or by 0.04 × 10²¹ V/m² where it is small.", "Where the asymmetry is near 1, Vzz's sign and axis say little."]}, "run_times": {"this_property": ["r²SCAN single point with electric field gradients, 2 runs (16 atoms, spin-polarised): 2.1 min (256 k-points) and 3.0 min (480 k-points) on 16 vCPUs (AMD EPYC)."]}}